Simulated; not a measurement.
{"series": "N in place of O, in a stack of amorphous SiO₂ between W(110) electrodes with 1.8 more O per nm², by its depth", "what_changes": "its depth", "about": "These values are gathered from the members' own records, and the series may have further members that aren't given here. A pair of members is compared in the methods that have both. The methods disagree on it if two put it in opposite orders, each by more than any stated margin, and it's otherwise too close to tell if one is within that margin. Signs are counted likewise. A percentage is null where the mean size is within the margin. Agreement between methods doesn't show that they're right.", "quantities": [{"quantity": "the formation energy at the electrode's Fermi level, with atoms from their elements, in eV", "methods_and_checks": ["Plane-wave PAW DFT, with waves that fade out about a cutoff of 510 eV and end at 561, a shifted 2×2×1 k-mesh and 0.2 eV of Gaussian smearing, extrapolated to none. The meta-GGA r²SCAN relaxed all the atoms, and so did the screened hybrid HSE06 for a defect that was put over 3.5 Å into the oxide. The other values, with the meta-GGA LAK's and the GGA PBEsol's, are single points on r²SCAN's structures. Each functional's last run had a search for lower electronic states, and a free spin unless a note says otherwise. A hybrid gives the oxide the widest gap of these, and is the least suited to the metal. Against 10 measured barriers for electrons, in stacks with stoichiometric interfaces, HSE06 was 1.34 eV off on average (42% of their size), mostly too low. That failed our check, as it did no better between like cases than predicting no change. Against 8 measured barriers for electrons, in stacks with oxidised interfaces, HSE06 was 0.80 eV off on average (25% of their size), mostly too low. That failed our check, as it did no better between like cases than predicting no change. A defect's shift of the barrier had the measured sign in 9 of 9 cases in HSE06, as a median over sites, though 7 of those medians were under 0.1 eV. No formation energy or size of a shift was checked. The members also differ in their sites' own bonding. The cell is neutral, so any charge on the defect comes from the electrodes, whose Fermi level sets it. Every value is for this cell's 8.8 × 10¹³ defects per cm², with no correction to a lone defect. Inside the oxide that density favours smaller charges, lowers a positive defect's levels and raises a negative one's. No value has vibrations or temperature. "], "members": [{"member": "1.3 Å from the electrode's outer plane at interface 1, where O120 had two W and one Si", "HSE06": 2.01, "LAK": 2.15, "r²SCAN": 2.05, "PBEsol": 1.84}, {"member": "9.2 Å from the electrode's outer plane at interface 1, in the amorphous SiO₂, where O177 had two Si", "note": "Its charge state is −1 in HSE06, LAK and r²SCAN. By a continuum model that is good to about a factor of two, with a charge of −1 its periodic copies raise the formation energy by roughly 0.3 eV, against a lone defect's between the same electrodes.", "HSE06": 4.57, "LAK": 4.43, "r²SCAN": 4.47}], "agreement": {"margin": 0.05, "all methods": {"on_each_member's_sign": {"agree": 2, "disagree": 0}, "on_each_pair's_order": {"agree": 1, "disagree": 0}}, "LAK against HSE06": {"on_each_member's_sign": {"agree": 2, "disagree": 0}, "on_each_pair's_order": {"agree": 1, "disagree": 0}, "mean_difference": 0.0, "mean_absolute_difference_as_percent_of_the_mean_size": 4.3, "mean_absolute_difference_in_changes_between_members_as_percent_of_their_mean_size": 10.9}, "r²SCAN against HSE06": {"on_each_member's_sign": {"agree": 2, "disagree": 0}, "on_each_pair's_order": {"agree": 1, "disagree": 0}, "mean_difference": -0.03, "mean_absolute_difference_as_percent_of_the_mean_size": 2.1, "mean_absolute_difference_in_changes_between_members_as_percent_of_their_mean_size": 5.5}}}]}